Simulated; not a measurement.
{"formula": "SrCaSe2", "space_group": "R-3m", "property": "surface energy and band edges", "of": {"face": "(1 0 -1 7)", "termination": "half a plane of Ca, with Se at 0.51 Å beneath it as cut"}, "method": {"name": "r²SCAN+rVV10 on a slab, with HSE06 for the band edges that are marked so", "program": "dft", "known_error": "In our tests on ten faces, ionisation energies were on average 0.4 eV off in HSE06 and 0.8 in r²SCAN, and up to 1.1 and 1.7 too low (MgO), and seven faces' affinities 0.3 and 0.4 eV off on average, and up to 0.9 and 1.2; the surface energy is untested."}, "notes": ["The cut leaves half of one plane on each side, and a face that ends in a whole plane can have very different values.", "The cut breaks 10.4 Ca–Se (2.99 Å) and 4.2 Sr–Se (3.09 Å) bonds per nm², for the two new faces together.", "The slab is bare and stoichiometric. A learned potential (PET-OMat) chose its cut and starting positions, from which r²SCAN+rVV10 relaxed it, with its middle held. A reconstruction may have been missed.", "The remaining notes are on the crystal's structure and ground state.", "The gap in r²SCAN+rVV10 is typically 20 to 30% too narrow, by our tests."], "values": {"surface_energy_J_per_m2": 0.8, "ionisation_energy_eV": 4.65, "electron_affinity_eV": 2.16, "ionisation_energy_hse06_eV": 4.91, "electron_affinity_hse06_eV": 1.93, "gap_at_face_eV": 2.5, "tensile_surface_stress_averaged_over_directions_N_per_m": 0.1, "outer_atoms_move_out_from_slab_middle_A": {"Ca": -0.23}}, "structure": {"cell": {"a": 4.295, "c": 21.062}, "sites": [["Sr", "3a", 0, 0, 0], ["Ca", "3b", 0, 0, 0.5], ["Se", "6c", 0, 0, 0.2456]], "relaxed_in": "r²SCAN+rVV10", "starting_structure": "a calculated one from the Alexandria database", "slab": {"atoms": 80, "thickness_A": 23.4, "surface_cell": {"a": 8.59, "b": 11.37, "gamma": 100.9}}}, "ground_state": {"method": "r²SCAN+rVV10", "program": "dft", "energy_above_hull_meV_per_atom": 10, "magnetic_order": "none"}, "notes_on_the_results": {"notes": ["Another cut of this face gives 0.82 J/m²."]}, "run_times": {"this_property": ["The learned potential PET-OMat, first guess at the structure, which DFT may not use (4 atoms): 12 s on 4 vCPUs (AMD EPYC).", "The learned potential PET-OMat, screening and relaxations of candidate slabs, 3 runs (at most 128 atoms): from 22 s (1 face) to 81 s (13 faces) on 16 vCPUs, summing to 2.2 min.", "r²SCAN+rVV10 relaxation in a fixed cell, 8 runs (cell with vacuum): from 16 s (28 atoms, 8 k-points, 2 steps) to 92 s (56 atoms, 4 k-points, 4 steps) on 16 vCPUs, summing to 6.5 min.", "r²SCAN+rVV10 single point, 5 runs: from 8 s (4 atoms, 120 k-points) to 31 s (20 atoms, 15 k-points, cell with vacuum) on 4 vCPUs (AMD EPYC), summing to 78 s.", "r²SCAN+rVV10 single point, 10 runs (cell with vacuum): from 12 s (32 atoms, 4 k-points) to 69 s (80 atoms, 6 k-points) on 16 vCPUs (AMD EPYC), summing to 5.5 min.", "r²SCAN+rVV10 single point with band energies, 4 runs (cell with vacuum): from 31 s (28 atoms, 15 k-points, bands at 26 k-points) to 3.5 min (80 atoms, 6 k-points, bands at 17 k-points) on 16 vCPUs (AMD EPYC), summing to 8.0 min.", "r²SCAN+rVV10 single point with band energies, 2 runs (4 atoms, bands at 1 k-point): 6 s (108 k-points) and 6 s (64 k-points) on 4 vCPUs (AMD EPYC).", "HSE06 single point (4 atoms, 108 k-points): 9 s on 16 vCPUs (AMD EPYC).", "HSE06 single point, 4 runs (cell with vacuum): from 27 s (20 atoms, 6 k-points) to 3.4 min (56 atoms, 4 k-points) on 16 vCPUs, summing to 8.4 min.", "Together these used 8.3 vCPU-hours.", "These runs were for 4 cuts of its faces together."]}}